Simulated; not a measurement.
{"formula": "SrMg2N2", "space_group": "P-3m1", "property": "Bader charges", "method": {"name": "r²SCAN, with Bader's analysis of the density", "program": "our DFT code", "known_error": "In our tests on over 100 crystals, our DFT code's and VASP's mean charges of an element differed by 0.01 e in the median, and by about 0.3 e at most, in perchlorates, where our DFT code's match a calculation with all the electrons."}, "notes": ["A Bader charge is not an oxidation state: in a salt it's usually smaller, and in an alloy it also counts how the atoms share the space.", "Our own script averages the atoms' charges, and gives any maximum of the density on a bond between two like atoms of a non-metal or metalloid to those atoms.", "The remaining notes are on the crystal's structure and ground state.", "The gap in r²SCAN is typically 20 to 30% too narrow, by our tests."], "values": {"mean_charges_e": {"Sr": 1.39, "Mg": 1.64, "N": -2.34}, "mean_basin_volumes_Å3": {"Sr": 17.2, "Mg": 5.5, "N": 21.8}}, "structure": {"cell": {"a": 3.611, "c": 6.346}, "sites": [["Sr", "1a", 0, 0, 0], ["Mg", "2d", "1/3", "2/3", 0.3694], ["N", "2d", "1/3", "2/3", 0.7195]], "relaxed_in": "r²SCAN", "starting_structure": "a calculated one from the Materials Project"}, "ground_state": {"method": "r²SCAN", "program": "our DFT code", "energy_above_hull_meV_per_atom": 0, "magnetic_order": "none"}, "run_times": {"this_property": ["Our DFT code, r²SCAN single point with Bader charges (5 atoms, 600 k-points): 3 s on 4 vCPUs (AMD EPYC)."]}}